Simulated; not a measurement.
{"formula": "Bi3InTe6", "space_group": "R3m", "property": "lattice thermal conductivity", "of": {"temperature_K": 300}, "method": {"name": "the phonons' Boltzmann equation with three-phonon, four-phonon and isotope scattering, and wave-like tunnelling between branches, on forces from r²SCAN+rVV10", "program": "The DFT code, phono3py 4.13 and FourPhonon 1.3, with our own scripts for the force constants", "known_error": "In our test of r²SCAN+rVV10 near 300 K on 14 crystals of layers or chains, and none of molecules, it was typically a factor of 1.4 from the measured value, and mostly too high."}, "notes": ["The crystal is taken as perfectly ordered, and any mixing of its elements on one kind of site, as in a solid solution, would usually lower the conductivity, and greatly if their masses differ widely.", "The conductivity is a mean over directions, for the perfect lattice as it is at 0 K, whether or not that survives to this temperature.", "The force constants were fitted to the forces in 142 randomly displaced supercells, with Born charges found by perturbation theory with r²SCAN.", "The strongest bonds set the cubic forces' share, which says little of a loosely held atom.", "The carriers' medians are weighted by the heat that each mode carries, and that of the free path needn't be the product of the other two. These medians follow whichever modes still carry the heat, so more scattering can raise them.", "Branches are counted from the lowest at each wavevector.", "The phonons' mesh has 1,089 wavevectors, and a listed mode's share of the heat is that of all its equivalent wavevectors together. The modes nearest Γ also stand for the longer waves that the mesh misses, so their shares, and those of the lowest frequencies, depend on the mesh.", "Tunnelling between branches is in the conductivity, and is left out of the shares of the heat and of the medians.", "The grains' walls are taken to scatter every phonon.", "An element's sites are numbered in the order in which the structure lists them.", "Wavevectors q are in the reciprocal axes of the conventional cell.", "The vibrations are calculated without spin–orbit coupling, which can shift them with such heavy atoms.", "The remaining notes are on the crystal's structure and ground state.", "Without spin–orbit coupling, the gap in r²SCAN+rVV10 of a compound of Pb, Bi or Po can be far wider than the real one, as it is in PbTe and Bi₂Te₃.", "With spin–orbit coupling a gap in r²SCAN+rVV10 is usually too narrow, so it needn't be nearer the real one than the gap without."], "caution": "Some of these results are doubtful; see the notes after them.", "structure": {"cell": {"a": 4.355, "c": 62.169}, "sites": [["Bi", "3a", 0, 0, 0], ["Bi", "3a", 0, 0, 0.1032], ["Bi", "3a", 0, 0, 0.5028], ["In", "3a", 0, 0, 0.6027], ["Te", "3a", 0, 0, 0.1972], ["Te", "3a", 0, 0, 0.3001], ["Te", "3a", 0, 0, 0.4086], ["Te", "3a", 0, 0, 0.6944], ["Te", "3a", 0, 0, 0.8028], ["Te", "3a", 0, 0, 0.9127]], "relaxed_in": "r²SCAN+rVV10", "starting_structure": "a calculated one, made by putting other elements into a structure from the Materials Project or the Crystallography Open Database and relaxing it with the learned potential PET-OMat"}, "values": {"conductivity_W_per_m_K": 0.74, "conductivity_by_axis_W_per_m_K": {"a": 0.96, "b": 0.96, "c": null}, "isotopically_pure_conductivity_W_per_m_K": 0.75, "conductivity_in_100_nm_grains_W_per_m_K": 0.62, "frequency_below_which_heat_is_carried_in_100_nm_grains_cm-1": {"50%": 27, "90%": 94}, "percent_of_heat_by_the_lowest_three_branches_in_100_nm_grains": 40, "lattice_thermal_diffusivity_mm2_per_s": 0.62, "isochoric_heat_capacity_MJ_per_m3_K": 1.2, "heat_carriers": {"median_free_path_nm": 12, "median_speed_km_per_s": 1.2, "median_lifetime_ps": 11, "percent_of_heat_capacity_that_carries_half_the_heat": 1.4}, "frequency_below_which_heat_is_carried_cm-1": {"50%": 25, "90%": 85}, "percent_of_heat_by_frequency_cm-1": {"0 to 20": 27, "20 to 40": 47, "40 to 60": 12, "60 to 80": 3, "80 to 100": 3, "100 to 120": 3, "over 120": 4}, "percent_of_heat_by_branch": {"1": 19, "2": 9, "3": 16, "4": 6, "5": 21, "6": 7, "7 to 30": 23}, "modes_that_carry_the_most_heat": [{"branch": 3, "at": "q = (0, 0, 1/3)", "equivalent_wavevectors": 2, "frequency_cm-1": 4, "speed_km_per_s": 2.1, "lifetime_ps": 790, "percent_of_heat": 4.1}, {"branch": 5, "at": "q = (0, 1/11, 1/3)", "equivalent_wavevectors": 6, "frequency_cm-1": 22, "speed_km_per_s": 2.4, "lifetime_ps": 22, "percent_of_heat": 3.0}, {"branch": 5, "at": "q = (0, 1/11, 2/3)", "equivalent_wavevectors": 6, "frequency_cm-1": 23, "speed_km_per_s": 2.4, "lifetime_ps": 26, "percent_of_heat": 2.9}, {"branch": 5, "at": "q = (1/11, 0, 0)", "equivalent_wavevectors": 6, "frequency_cm-1": 23, "speed_km_per_s": 2.3, "lifetime_ps": 17, "percent_of_heat": 2.4}, {"branch": 5, "at": "q = (0, 1/11, 1)", "equivalent_wavevectors": 6, "frequency_cm-1": 23, "speed_km_per_s": 2.2, "lifetime_ps": 27, "percent_of_heat": 2.2}, {"branch": 1, "at": "q = (1/11, 0, 2/3)", "equivalent_wavevectors": 6, "frequency_cm-1": 11, "speed_km_per_s": 1.3, "lifetime_ps": 61, "percent_of_heat": 2.0}, {"branch": 1, "at": "q = (1/11, 0, 1/3)", "equivalent_wavevectors": 6, "frequency_cm-1": 11, "speed_km_per_s": 1.5, "lifetime_ps": 34, "percent_of_heat": 1.9}, {"branch": 5, "at": "q = (1/11, 0, 1/3)", "equivalent_wavevectors": 6, "frequency_cm-1": 24, "speed_km_per_s": 2.3, "lifetime_ps": 14, "percent_of_heat": 1.8}], "heat_capacity_weighted_anharmonic_linewidth_percent_of_frequency": 4.7, "cubic_forces_at_classical_thermal_displacements_percent_of_harmonic": 22, "four_phonon_percent_of_heat_carrying_phonons_scattering": 13, "tunnelling_percent_of_conductivity": 18}, "ground_state": {"method": "r²SCAN+rVV10", "program": "dft", "energy_above_hull_meV_per_atom": 11, "magnetic_order": "none"}, "notes_on_the_results": {"notes": ["The lowest value by direction isn't settled, since much of it is tunnelling between modes, which this method overestimates across weakly bound layers or chains. So only the highest counts as a value.", "The conductivity would be 14% higher without four-phonon scattering, and 2% lower in the relaxation-time approximation.", "Tunnelling isn't calculated again for the mean values without four-phonon scattering, with one isotope of each element and in grains, but is held at 0.13 W/(m K).", "By the fitted force constants, the lowest optical mode at Γ is 16 cm⁻¹, moving the atoms mostly perpendicular to c, with 48% of its kinetic energy on Bi (19% on Bi1 and 15% on Bi3) and 43% on Te; and the lowest mode of the waves that double the cell, at q = (0, 0, 3/2), is 7 cm⁻¹, moving the atoms mostly perpendicular to c, with 52% of its kinetic energy on Bi (25% on Bi2 and 24% on Bi3) and 48% on Te (14% on Te3 and 13% on Te5). Under 40 cm⁻¹ the fit can be off by tens of cm⁻¹, and can hide a weak instability.", "At 300 K its phonons are strongly damped. Heat then also shifts their frequencies, which is left out, and can change the value by a third or more.", "A separate calculation of its harmonic spectrum, by frozen waves, found no imaginary mode at its own wavevectors."]}, "run_times": {"this_property": ["Drawing of randomly displaced supercells: 2 s on 4 vCPUs (AMD EPYC).", "r²SCAN+rVV10 single point, 146 runs: from 26 s (40 atoms, 18 k-points) to 1.7 min (50 atoms, 24 k-points) on 16 vCPUs (AMD EPYC), summing to 2.1 h.", "r²SCAN DFPT permittivity and Born charges with their ground state (10 atoms, 169 k-points, 484-point k-mesh for the density and further k-points of its own for the field's response): 4.2 min on 16 vCPUs (AMD EPYC).", "phono3py and FourPhonon, phonon Boltzmann transport with three-phonon scattering and randomly sampled four-phonon processes, after a fit of force constants to given forces (10 atoms, 1,089 three-phonon q-points): 5.4 min on 16 vCPUs (AMD EPYC).", "Together these used 36 vCPU-hours."]}}